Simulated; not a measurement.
{"defect": "a dangling bond on Si, backed by two O and one Si", "passivant": "Cl", "place": "1.4 Å into the amorphous SiO₂ from interface 1, Si(111) under SiO₂", "stack": "SiO₂ on Si(111)", "series": ["one dangling bond's passivants (at H147, a dangling bond on Si, backed by two O and one Si) in a stack of SiO₂ on Si(111), by the passivant"], "model": "The clean cell has 273 atoms and is 11.5 × 13.3 Å in the plane. It repeats 18 Å of Si and 12 Å of amorphous SiO₂, with no vacuum. In the plane the Si has r²SCAN's lattice constant (a = 5.444 Å). The film is one small, fully bonded network of about 2.3 g/cm³, which stands in for the glass. The channel's atoms with one, two and three bonds to O number 10, 1 and 0 at interface 1, and 10, 0 and 0 at interface 2. The cell is one of 48 networks that were annealed by switching bonds under a model of springs, with six H atoms on chosen sorts of site. The learned potential PET-MAD relaxed the lowest, and r²SCAN chose among eight for a low energy, a clean gap, a small field in the channel and a usual density. The cell was aged until 47 anneals and pushes with PET-MAD proposed nothing that r²SCAN put 0.01 eV lower. r²SCAN then relaxed its atoms and its period. A real interface has many local structures, and this is only one.", "method": "Plane-wave PAW DFT in our DFT code, with waves that fade out about a cutoff of 510 eV and end at 561, the one k-point (¼, ¼, ¼) and 0.01 eV of Gaussian smearing. The meta-GGA r²SCAN and the screened hybrid HSE06 each relaxed all the atoms, at a fixed lattice. The learned potential PET-MAD, which knows no charge, relaxed 11 starts of the bare defect and 40 with the passivant, and proposed their forms. Rough neutral single points, and then the relaxed states' orbitals, suggested which charges could be stable with the Fermi level between about -1.6 and 2.7 eV on HSE06's scale below. No charge past ±4 was tried, nor past ±2 in a cell that differs from the clean one only by an O atom or an added H. r²SCAN relaxed the likeliest forms, and any that were built by rule, with the charge +1, 0 or −1 when bare and 0 with the passivant. In each charge that the passivated one held, it also relaxed any new form among the lowest two that another learned potential found from those forms and 32 or more distortions. For the passivated defect that search had two rounds, whose starts and forms are counted together, repeats included. The second had more and other distortions, and handed up to twice as many forms to r²SCAN. HSE06 relaxed the lowest of them, and further starts. Each charge's lowest state was then solved again with a free spin and a search for lower electronic states. A charge counts only if it stays at the defect, and its periodic images are removed by this study's own solution of Komsa and Pasquarello's model for layered dielectrics. The single points are only of the charges that HSE06 holds. So small a cell can't show a shallow level. A layer's band edges are calculated apart, in the same functional on a k-mesh, and lined up by the potential at its inner atoms. They are the bulk material's, and lack a thin layer's confinement, though a monolayer's are those of the lone sheet. A crystal's have r²SCAN's shift from spin–orbit coupling, which nothing else has, and a glass's lie in the tails of its bands. No energy has vibrations or temperature.", "known_errors": "Against 10 measured activation energies of H₂'s reaction with dangling bonds and of the H's loss, with zero-point terms, HSE06 was 0.35 eV off on average (16% of their size). That missed our marks, but beat predicting no change between like cases. The others' mean misses were: HISS 0.36 eV (17%), r²SCAN 0.39 eV (18%). At the Si and Ge of a channel, its barriers counted from H₂ in the gas were on average 0.33 eV too low (21%), and its energies to free an H atom 0.48 eV too high (18%). Some of the measured barriers count from H₂ dissolved in the oxide, which could move that first error by 0.1 eV (6%) either way. Those are all in Si, SiGe, SiC or SiO₂, and no other material's, passivant's or step's energy was checked. r²SCAN's anharmonic X–H stretches were on average 2.6% from 12 measured ones, some of them on free surfaces. That failed our check, as it did no better between like cases than predicting no change. Against 10 measured levels of dangling bonds at Si and SiC under SiO₂, HSE06 was 0.58 eV off on average (28% of the gap). That failed our check, as it did no better between like cases than predicting no change. On Si its +1/0 levels were on average 0.31 eV too low (28%), and its 0/−1 levels 0.13 eV too high (12%). On SiC those of a C adatom over a second-layer C, which may not be the measured centre, were 2.01 eV too high (62%). Against 46 measured levels of main-group defects in bulk crystals, placed in the middle of such stacks' channels, HSE06 gave a value for 43, and was 0.13 eV off on average (7% of the gap). That missed our marks, but beat predicting no change between like cases. Against 24 measured levels of transition metals placed likewise, HSE06 was 0.18 eV off on average (13% of the gap). That passed our check. Against 9 measured levels in insulators, which are less surely assigned, HSE06 gave a value for 7, and was 0.54 eV off on average (8% of the insulator's calculated gap), mostly too low. That missed our marks, but beat predicting no change between like cases. Against 36 measured valence offsets at insulators, HSE06 was 0.73 eV off on average (36% of their size), mostly too low. That missed our marks, but beat predicting no change between like cases. HSE06's isotropic hyperfine couplings were a median of 22% from 9 measured ones. That missed our marks, but beat predicting no change between like cases. This stack's HSE06 barrier for holes from Si into amorphous SiO₂, as a mean over its interfaces, is 0.90 eV (20%) under the median of 4 laboratories' measurements. This stack's HSE06 barrier for electrons from the valence edge of Si into amorphous SiO₂, as a mean over its interfaces, is 0.34 eV (8%) under the median of 2 laboratories' measurements. A 4×4 k-mesh moved r²SCAN's formation energies of seven defects by up to 0.03 eV (about 1%) in a stack on Si that is 12 Å wide, and a Si vacancy's by 0.18 eV (about 5%) in one of 11 Å. The search for forms had one round unless the method says two, and it can miss a lower one, above all in a glass. After one round, a harder search put some charge over 0.1 eV lower in r²SCAN in 18 of 70 random defects, by 0.55 eV on average (19% of those formation energies) and up to 1.3. After two, a third round did so in 8 of 50 others, by 0.47 eV on average (23% of those formation energies) and up to 1.0. A state with fewer than two unpaired electrons had our DFT code's light search for lower electronic states, and its standard one lowered none of 180 such states. In 139 defects, VASP's r²SCAN levels on the same structures differed by 0.02 eV on average (0.8% of the first layer's HSE06 gap). In 73 cases drawn at random, a wider search from another seed found a passivated form over 0.1 eV lower in r²SCAN for 21, by up to 3.44 eV (74% of its binding energy). In 69 cases, VASP's r²SCAN binding energy on the same structures differed by 0.03 eV on average (0.5%).", "notes": ["The stack was built round an H atom at this site, so a larger passivant may have less room than one that was there as the insulator grew.", "In each charge the search preferred forms in which the passivant stays as a cap on that atom. One with other bonds can be lower.", "Bare: The defect may have further levels in its own layer's wider gap, since a charge whose orbital lies in the bands of Si can't be kept on it here.", "Bare: At a level outside the gap of Si, one of the two charges would in time give its carrier to those bands. It stays at the defect here, since this thin cell's gap is wider or its own atoms hold it.", "With the passivant: No other charge was run, as no form had an orbital at the defect that could take one in that range. This cell can't show a shallow level.", "With the passivant: The defect may have further levels in its own layer's wider gap, since a charge whose orbital lies in the bands of Si can't be kept on it here."], "conventions": "Edges, levels and orbitals count from each functional's own valence edge of Si, where that layer comes nearest to the bare defect. A built-in field makes that edge vary with depth, which moves any energy that changes the charge. A binding energy is what it takes to remove the passivant, and a reaction energy is negative where passivation gives energy off. An energy at an edge or at mid-gap has the Fermi level there in Si, and each defect in its lowest held charge. Atoms keep their numbers in the clean stack, added ones follow those, and z runs across the layers. Each near atom is at its periodic image nearest the defect, so a bond may cross the cell's edge. An IAO charge is an atom's charge in our DFT code's intrinsic atomic orbitals.", "band_edges_eV": {"HSE06": {"Si": {"valence": 0.0, "conduction": 1.13}, "amorphous SiO₂": {"valence": -3.52, "conduction": 3.96}}, "HISS": {"Si": {"valence": 0.0, "conduction": 1.41}, "amorphous SiO₂": {"valence": -4.01, "conduction": 4.53}}, "TASK": {"Si": {"valence": 0.0, "conduction": 1.0}, "amorphous SiO₂": {"valence": -3.28, "conduction": 5.21}}, "r²SCAN": {"Si": {"valence": 0.0, "conduction": 0.76}, "amorphous SiO₂": {"valence": -2.94, "conduction": 3.42}}, "G₀W₀ from HSE06, in the bulk crystal, on HSE06's scale, with no like correction to the defect's levels": {"known_error": "G₀W₀'s edges aren't shown to be better than the hybrids'. It has no vertex terms or vibrations, its gap of Si is 1.41 eV, or 26% over the 1.12 measured at room temperature, and a start from r²SCAN made seven crystals' gaps 6 to 15% narrower.", "Si": {"valence": -0.55, "conduction": 0.86}}}, "binding_energy_eV": {"against a free Cl atom": {"with both in charge 0": {"HSE06": 4.54, "HISS": 4.61, "r²SCAN": 4.72}, "at the valence edge": {"HSE06": 3.91, "HISS": 3.81, "r²SCAN": 4.39}, "at mid-gap": {"HSE06": 4.47, "HISS": 4.51, "r²SCAN": 4.72}, "at the conduction edge": {"HSE06": 4.54, "HISS": 4.61, "r²SCAN": 4.72}}}, "reaction_energy_at_mid-gap_eV": {"exchanging atoms with Cl₂ molecules": {"HSE06": -3.16, "HISS": -3.31, "r²SCAN": -3.42}, "from HCl, giving off 1/2 H₂": {"HSE06": -2.18, "HISS": -2.29, "r²SCAN": -2.45}}, "effect on the gap of Si": {"bare, it has a deep level in the gap; with the passivant, it is neutral across the gap": ["HSE06", "HISS", "r²SCAN"]}, "lowest_held_charges_as_the_Fermi_level_rises_through_that_gap": {"bare": {"HSE06": ["+1", "0"], "HISS": ["+1", "0"], "TASK": ["+1", "0"], "r²SCAN": ["+1", "0"]}, "passivated": {"HSE06": ["0"], "HISS": ["0"], "r²SCAN": ["0"]}}, "charge_transition_levels_eV": {"bare": {"+1/0": {"HSE06": 0.64, "HISS": 0.8, "TASK": 0.33, "r²SCAN": 0.32}, "0/−1": {"HSE06": 1.63, "HISS": 2.03, "TASK": 1.55}}, "passivated": "No deep level was found."}, "agreement_of_the_functionals": {"spread_of_the_binding_energy_at_mid-gap": "0.25 eV, or 6% of HSE06's binding energy", "all_give_the_reaction_with_the_elements_one_sign": true, "all_give_one_effect_on_the_gap": true}, "bare_at_mid-gap_in_HSE06": [{"charge": "+1", "net_spin_moment_mu_B": 0, "atoms": [{"atom": "Si146", "bonds_angstrom": {"O256": 1.587, "O199": 1.589, "Si135": 2.31}, "bond_angles_degrees": [117.6, 119.4, 122.9], "iao_charge": 1.38, "iao_charge_in_the_clean_stack": 1.18}], "largest_move_of_a_host_atom_angstrom": {"within 5 Å": 0.57, "beyond": 0.14}, "localised_orbitals": [{"eV": 1.36, "spin": "both", "filling": 0.0, "share_on_the_near_atoms": 0.46, "largest_shares": {"Si146": 0.22, "Si135": 0.06, "Si129": 0.04}}], "included_correction_for_periodic_images_eV": 0.1}], "passivated_in_HSE06": [{"charge": "0", "net_spin_moment_mu_B": 0, "atoms": [{"atom": "Cl274", "bonds_angstrom": {"Si146": 2.078}, "iao_charge": -0.29}, {"atom": "Si146", "bonds_angstrom": {"O256": 1.631, "O199": 1.632, "Cl274": 2.078, "Si135": 2.317}, "bond_angles_degrees": [102.9, 106.9, 107.1, 108.5, 115.3, 115.4], "iao_charge": 1.28, "iao_charge_in_the_clean_stack": 1.18}], "new_bonds_angstrom": {"Si146–Cl274": 2.08}, "largest_move_of_a_host_atom_angstrom": {"within 5 Å": 1.46, "beyond": 0.09}, "included_correction_for_periodic_images_eV": 0.0, "near_atoms_angstrom": {"Cl274": [0.76, -0.66, 0.26], "Si146": [-0.76, 0.66, -0.26], "O256": [-0.27, 2.06, 0.42], "O199": [-2.15, 0.04, 0.33], "H153": [0.61, 0.54, 2.15], "Si135": [-0.88, 0.67, -2.58], "O152": [0.57, 0.74, 3.09], "Si178": [-2.85, -1.43, 0.52], "Si174": [0.77, 3.33, 0.46], "O220": [-2.21, -2.07, 1.83], "O244": [0.75, -3.38, -1.0], "O217": [-2.64, -2.34, -0.82], "O235": [3.35, 1.19, -0.78], "Si126": [-0.84, -1.57, -3.31], "Si124": [1.07, 1.78, -3.28], "Si143": [3.03, 0.78, -2.37], "Si134": [1.0, -2.84, -2.55], "O265": [1.9, -3.32, 2.44], "O232": [-2.83, 3.67, -0.73]}}], "higher_forms_with_the_passivant": {"charge 0": {"r²SCAN": [{"eV_higher": 0.04, "net_spin_moment_mu_B": 0, "new_bonds_angstrom": {"Si146–Cl274": 2.06}}]}}, "run_times": ["r²SCAN relaxation in our DFT code, 7 runs (272 to 273 atoms): 68 to 254 s each on 16 vCPUs (AMD EPYC).", "search of the defect's forms with the learned potential PET-MAD, 3 runs (272 to 273 atoms): 218 to 435 s each on 16 vCPUs (AMD EPYC, Intel Xeon).", "r²SCAN single point with a search for lower states in our DFT code, 4 runs (272 to 273 atoms): 159 to 545 s each on 16 vCPUs (AMD EPYC).", "r²SCAN rough single points on the proposed forms in our DFT code, 4 runs (272 to 273 atoms): 23 to 162 s each on 16 vCPUs (AMD EPYC, Intel Xeon, Intel Xeon 6975P-C).", "HSE06 relaxation in our DFT code, 5 runs (272 to 273 atoms): 267 to 573 s each on 16 vCPUs (AMD EPYC).", "HSE06 single point with a search for lower states in our DFT code, 4 runs (272 to 273 atoms): 35 to 64 s each on one H200.", "HISS single point with a search for lower states in our DFT code, 3 runs (272 to 273 atoms): 55 to 113 s each on one H200.", "HISS single point with a search for lower states in our DFT code, 2 runs (272 to 273 atoms): 52 to 67 s each on one H100.", "TASK single point with a search for lower states in our DFT code, 4 runs (272 to 273 atoms): 124 to 572 s each on 16 vCPUs (AMD EPYC).", "r²SCAN relaxation in our DFT code, 3 runs (273 atoms): 12 to 14 s each on one H100.", "relaxations with a learned potential, and not DFT, 2 runs (273 atoms): 5 to 17 s each on one shared H100.", "r²SCAN single point with a search for lower states in our DFT code (273 atoms): 12 s on one H100.", "HSE06 relaxation in our DFT code (273 atoms): 18 s on one H100.", "HSE06 single point with a search for lower states in our DFT code (273 atoms): 37 s on one H100."]}